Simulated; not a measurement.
{"formula": "NiPdPtGa", "space_group": "F-43m", "property": "optical response and colour of a metal", "method": {"name": "r²SCAN", "program": "dft", "known_error": "In our tests on 21 metals, its reflectance near 633 nm missed the measured one by 4 percentage points in the median, but by 19 to 28 in copper, TiN and AuAl₂, and in an earlier test by 38 in VN."}, "notes": ["The spectrum is that of independent particles, without local fields or spin–orbit coupling. The free electrons' damping isn't calculated, but taken as 0.1 eV. The transitions between bands are smeared by 0.1 eV, and their lifetimes, which would smooth peaks and dips, are left out.", "A reflectance is a flat surface's at normal incidence, and the colour is that of its mirror reflection in daylight. They and ε are means over polarisations. The film is free-standing and has that mean ε, and the sunlight is AM1.5G. The sphere is far smaller than the wavelength, and a value for a range is a mean over photon energy. The dip is the lowest clear local minimum from 390 to 750 nm, and its place is only rough.", "These are the figures of the magnetic order that is given, and can change much with that order. The plasma energy and colour can be far off if the moments are false. Its magnetic order, with its orbitals, has less symmetry than the structure, and so adds to any difference between polarisations. Domains, or warmth, would average that part out.", "The lowest plasmon is taken as the first energy at which ε₁ rises through zero with an ε₂ under 2, or under 5 if that zero is sharp. The strongest peak of energy loss can lie far higher. Over 8 eV ε₁ often grazes zero, so the plasmon can be many eV wide, and another zero could have counted. Its energy hasn't been tested against measurement."], "caution": "The crystal's structure or ground state is in some doubt; see the notes after the results.", "values": {"unscreened_plasma_energy_of_free_electrons_eV": 3.91, "polarisation_of_plasmon_and_onset": "in the direction in which the crystal conducts best", "lowest_plasmon_eV": 16.91, "interband_onset_eV": null, "reflectance_percent": {"450 nm": 53, "550 nm": 45, "633 nm": 47, "650 nm": 49}, "permittivity_at_633_nm": {"ε1": -0.22, "ε2": 13}, "dip_in_reflectance": {"wavelength_nm": 580, "reflectance_percent": 44}, "interband_ε2": {"0.5 eV": 88, "0.75 eV": 63, "1 eV": 41, "1.25 eV": 26, "1.5 eV": 19, "2 eV": 12, "3 eV": 13, "5 eV": 6.3}, "plasmonic_quality_−ε1/ε2_at_633_nm": 0.02, "colour_CIELAB": {"L*": 74, "a*": 0, "b*": -6, "C*": 6}, "sunlight_absorbed_by_an_opaque_piece_percent": 40, "daylight_through_a_10_nm_film_percent": 29, "width_of_hyperbolic_range_eV": null, "absorption_of_a_small_sphere_in_water_um2_per_um3": {"400 to 700 nm": 17, "700 to 1350 nm": 6.0}, "mean_interband_ε2_from_800_to_2500_nm": 44}, "structure": {"cell": {"a": 6.015}, "sites": [["Ni", "4a", 0, 0, 0], ["Pd", "4c", 0.25, 0.25, 0.25], ["Pt", "4d", 0.75, 0.75, 0.75], ["Ga", "4b", 0.5, 0.5, 0.5]], "relaxed_in": "r²SCAN", "starting_structure": "a calculated one from the Alexandria database"}, "ground_state": {"method": "r²SCAN", "program": "dft", "energy_above_hull_meV_per_atom": 69, "magnetic_order": "antiferromagnetic"}, "notes_on_the_results": {"notes": ["The free electrons' plasma energy is 3.91 eV (4.5 at 55° from c, 3.6 at 45° from b and 3.6 at 35° from a). The plasmon is given for light polarised in the direction in which the crystal conducts best. That polarisation's ε₁ first rises through zero at 2.00 eV, but with an ε₂ of 12 that is too damped to count as a plasmon. The lowest zero that is sharp, or has little loss, is the plasmon at 16.91 eV.", "Up to 8 eV, the mean ε₂ of the transitions between bands has local peaks of 18 at 2.5 eV and 8.6 at 5.4 eV. For light polarised in the direction in which the crystal conducts best, the ε₂ of the transitions between bands is already over 1 at 0.3 eV, the lowest energy that is looked at, so no onset is given. A clear window, in which it stays under 1 just above the plasmon, is looked for only where the plasmon lies under 5 eV.", "At 633 nm, by axis, ε is −0.89 + 12i at 55° from c, 0.11 + 13i at 45° from b and 0.11 + 13i at 35° from a.", "Between 0.5 and 5 eV, a small sphere of it in water absorbs with its most prominent peak at 4.56 eV, where its cross-section for each volume is 67 μm² per μm³ and ε is −0.60 + 5.7i. The sphere's plasmon needs ε₁ near −3.5 and a small ε₂.", "The order of its spins splits polarisations that the structure makes alike, so its contrast between polarisations and any hyperbolic range may owe something to that order, and aren't given as values.", "The remaining notes are on the crystal's structure and ground state.", "DFT often gives a metal weak moments that the real one lacks, so this one's may not be real."]}, "run_times": {"this_property": ["r²SCAN single point with independent-particle optics (8 atoms, 2,048 k-points, 134 bands, k·p interpolation between the k-points, spin-polarised): 2.8 min on 16 vCPUs (Intel Xeon)."]}}